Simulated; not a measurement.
{"formula": "Ca4Zn3F14", "space_group": "P-62m", "property": "spin–orbit splittings at the band edges", "method": {"name": "r²SCAN with spin–orbit coupling", "program": "dft", "known_error": "In our tests on 11 semiconductors with no atom heavier than tellurium, r²SCAN's split-off energies were typically 5% under the measured ones (in Carrier and Wei, arXiv:cond-mat/0403409), while its gaps are usually too narrow, and its spin splittings have had only one test against measurement (Sakano et al., arXiv:1205.3005)."}, "notes": ["The bands, and so the gap, were made self-consistent with spin–orbit coupling, with no atom moved.", "The remaining notes are on the crystal's structure and ground state.", "The gap of a halide in r²SCAN is typically 25 to 35% too narrow, by our tests."], "values": {"r²SCAN_gap_without_the_coupling_eV": 5.77, "r²SCAN_gap_with_the_coupling_eV": 5.77, "valence_top_at": "L", "conduction_bottom_at": "Γ", "valence_spin_splitting_meV": 0, "valence_spin_splitting_coefficient_α_eV_Å": "under 0.05", "conduction_spin_splitting_meV": 0, "conduction_spin_splitting_coefficient_α_eV_Å": "under 0.05"}, "structure": {"cell": {"a": 6.436, "c": 6.964}, "sites": [["Ca", "2c", "1/3", "2/3", 0], ["Ca", "2e", 0, 0, 0.2288], ["Zn", "3g", 0.4128, 0, 0.5], ["F", "2d", "1/3", "2/3", 0.5], ["F", "3f", 0.7365, 0, 0], ["F", "3g", 0.7671, 0, 0.5], ["F", "6i", 0.3862, 0, 0.2192]], "relaxed_in": "r²SCAN", "starting_structure": "a guess, made by putting other elements into another crystal's structure, and relaxing or resizing it with learned potentials"}, "ground_state": {"method": "r²SCAN", "program": "dft", "energy_above_hull_meV_per_atom": 46, "magnetic_order": "none"}, "notes_on_the_results": {"notes": ["Without the coupling, the valence edge at L has three levels within 291 meV. With it, the second pair of levels there lies 138 meV lower than the first, and the third 292 meV lower. The closest fit to one threefold level has a split-off energy of 16 meV. That doesn't count as a value, since unrelated levels can fit so small an energy by chance.", "Without the coupling, the conduction edge isn't a threefold level that lies clear of the other bands, so it gets no split-off energy.", "Spins at the valence edge: the band's two branches lie within 1 meV of each other. Near L they have no splitting that is linear in k, or one with a coefficient under 0.05 eV Å. The fit gives about 0.014, which is too small to be resolved here.", "Spins at the conduction edge: the band's two branches lie within 1 meV of each other. Near Γ they have no splitting that is linear in k, or one with a coefficient under 0.05 eV Å."]}, "run_times": {"this_property": ["r²SCAN+SOC single point with band energies (21 atoms, 4×4×4 k-mesh, with a search for the band edges over many further k-points): 56 s on 16 vCPUs (AMD EPYC)."]}}